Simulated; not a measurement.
{"formula": "YAg2SbS4", "space_group": "P2/m", "property": "electronic permittivity and Born charges", "method": {"name": "HSE06 perturbation theory, with the ions held, on the structure from r²SCAN", "program": "dft", "known_error": "In our tests of HSE06 on 19 crystals without moments, the electronic permittivity was typically 2% from the measured one, and at worst 35% too low."}, "notes": ["The indices and the reflectance, at normal incidence, hold well below the gap and above the vibrations, and the polarisability is by Clausius and Mossotti's relation. A single permittivity is a mean over directions, and the single index and the reflectance follow from the mean electronic permittivity. The principal indices are listed lowest first, and the birefringence is their spread.", "Tensors have x along a and y in the plane of a and b, and a Born tensor is that of the atom at its site's listed position, with a row for each direction of the field. An element's sites are numbered in the structure's order.", "The values leave out spin–orbit coupling.", "The remaining notes are on the crystal's structure and ground state.", "r²SCAN puts Cu's and Ag's filled d levels too high, so such a compound's gap is typically 0.6 to 1.1 eV too narrow, and can close."], "caution": "Some of these results are doubtful; see the notes after them.", "structure": {"cell": {"a": 6.645, "b": 3.972, "c": 6.937, "beta": 110.98}, "sites": [["Ag", "1a", 0, 0, 0], ["Ag", "1f", 0, 0.5, 0.5], ["Y", "1e", 0.5, 0.5, 0], ["Sb", "1g", 0.5, 0, 0.5], ["S", "2m", 0.259, 0, 0.7496], ["S", "2n", 0.2531, 0.5, 0.2466]], "relaxed_in": "r²SCAN", "starting_structure": "a calculated one from the Alexandria database"}, "values": {"electronic_permittivity": 10.5, "refractive_index": 3.24, "principal_refractive_indices": [2.962, 3.342, 3.399], "birefringence": 0.437, "reflectance_below_the_gap": 0.279, "electronic_polarisability_Å3_per_formula_unit": 31.0, "electronic_permittivity_tensor": [[9.0, 0, -0.7], [0, 11.6, 0], [-0.7, 0, 10.9]], "born_charges_e": [{"site": "Ag1", "mean": 2.03, "tensor": [[1.95, 0, 0.03], [0, 1.83, 0], [0.08, 0, 2.31]]}, {"site": "Ag2", "mean": 1.55, "tensor": [[1.93, 0, 0.11], [0, 1.61, 0], [0.04, 0, 1.1]]}, {"site": "Y", "mean": 3.67, "tensor": [[2.11, 0, -0.72], [0, 3.94, 0], [-0.57, 0, 4.96]]}, {"site": "Sb", "mean": 5.71, "tensor": [[4.06, 0, -1.2], [0, 7.53, 0], [-1.24, 0, 5.54]]}, {"site": "S1", "mean": -3.03, "tensor": [[-2.84, 0, 1.14], [0, -2.78, 0], [0.86, 0, -3.47]]}, {"site": "S2", "mean": -3.45, "tensor": [[-2.19, 0, -0.25], [0, -4.67, 0], [-0.02, 0, -3.49]]}]}, "ground_state": {"method": "r²SCAN", "program": "dft", "energy_above_hull_meV_per_atom": 53, "magnetic_order": "none"}, "notes_on_the_results": {"notes": ["Those differ slightly, which adds to the error of any difference between the runs, and can by itself fail a check.", "The field's first k-mesh was too coarse, so HSE06's response is from a finer one.", "Where the gap without exact exchange is narrow or closed, as it is here, HSE06's electronic permittivity can be far off.", "The structure's stability wasn't tested in HSE06. In r²SCAN a vibration at Γ is imaginary, at 33i cm⁻¹."]}, "run_times": {"this_property": ["HSE06 single point (8 atoms, 48 k-points): 19 s on 16 vCPUs (Intel Xeon).", "HSE06 DFPT permittivity and Born charges with their ground state (8 atoms, 48 k-points): 10 min on 16 vCPUs (Intel Xeon).", "r²SCAN DFPT permittivity and Born charges with their ground state (8 atoms, 48 k-points): 59 s on 16 vCPUs (Intel Xeon).", "r²SCAN DFPT permittivity and Born charges with their ground state (8 atoms, 140 k-points, 576-point k-mesh for the density and further k-points of its own for the field's response): 72 s on 16 vCPUs (AMD EPYC).", "HSE06 DFPT permittivity and Born charges with their ground state (8 atoms, 250 k-points, further k-points of its own for the field's response): 5.7 min on 32 vCPUs (Intel Xeon).", "Together these used 6.5 vCPU-hours."]}}